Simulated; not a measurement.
{"formula": "HfZrN", "space_group": "P3m1", "property": "phonon-limited electrical resistivity", "method": {"name": "An attempt at harmonic phonons and their coupling to each spin's electrons by linear response in PBEsol, without spin–orbit coupling", "program": "dft", "known_error": "It leaves out magnons and disorder of the spins, and in our tests it gave 0.24 to 0.79 times the measured resistivities of seven magnets that are ordered at 300 K, and Fe's current a polarisation of 21%, against 77% measured in a film (arXiv:2412.20531)."}, "notes": ["It's in PBEsol since we don't run r²SCAN's linear response on magnets."], "caution": "The crystal's structure or ground state is in some doubt; see the notes after the results.", "values": {"resistivity_300K_microohm_cm": null}, "structure": {"cell": {"a": 3.255, "c": 5.215}, "sites": [["Hf", "1a", 0, 0, 0], ["Zr", "1b", "1/3", "2/3", 0.4882], ["N", "1c", "2/3", "1/3", 0.2364]], "relaxed_in": "r²SCAN", "starting_structure": "a calculated one from the Alexandria database"}, "ground_state": {"method": "r²SCAN", "program": "dft", "energy_above_hull_meV_per_atom": 20, "magnetic_order": "ferromagnetic", "kind_of_order_is_decided_in_this_method": false}, "notes_on_the_results": {"notes": ["No value is given. PBEsol loses its moments, so the response would be of another state than the ground state's. Either state may be the real one.", "The remaining notes are on the crystal's structure and ground state.", "DFT often gives a metal weak moments that the real one lacks, so this one's may not be real."]}, "run_times": {"this_property": ["PBEsol single point (3 atoms, 240 k-points, spin-polarised): 3 s on 4 vCPUs (AMD EPYC 9R45).", "PBEsol relaxation (3 atoms, 972 k-points, spin-polarised, 6 steps): 22 s on 4 vCPUs (AMD EPYC).", "PBEsol relaxation (3 atoms, 5,616 k-points, spin-polarised, 5 steps): 21 s on 16 vCPUs (AMD EPYC).", "Together these used 7.3 vCPU-minutes."]}}